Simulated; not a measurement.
{"formula": "YPt2Zn", "space_group": "R-3m", "property": "optical response and colour of a metal", "method": {"name": "r²SCAN", "program": "dft", "known_error": "In our tests on 21 metals, its reflectance near 633 nm missed the measured one by 4 percentage points in the median, but by 19 to 28 in copper, TiN and AuAl₂, and in an earlier test by 38 in VN."}, "notes": ["The spectrum is that of independent particles, without local fields or spin–orbit coupling. The free electrons' damping isn't calculated, but taken as 0.1 eV. The transitions between bands are smeared by 0.1 eV, and their lifetimes, which would smooth peaks and dips, are left out.", "A reflectance is a flat surface's at normal incidence, and the colour is that of its mirror reflection in daylight. They and ε are means over polarisations. The film is free-standing and has that mean ε, and the sunlight is AM1.5G. The sphere is far smaller than the wavelength, and a value for a range is a mean over photon energy.", "The lowest plasmon is taken as the first energy at which ε₁ rises through zero with an ε₂ under 2, or under 5 if that zero is sharp. The strongest peak of energy loss can lie far higher. Over 8 eV ε₁ often grazes zero, so the plasmon can be many eV wide, and another zero could have counted. Its energy hasn't been tested against measurement."], "values": {"unscreened_plasma_energy_of_free_electrons_eV": 5.3, "least_unscreened_plasma_energy_over_polarisations_eV": 3.89, "polarisation_of_plasmon_and_onset": "across c", "lowest_plasmon_eV": 12.4, "interband_onset_eV": null, "reflectance_percent": {"450 nm": 50, "550 nm": 55, "633 nm": 59, "650 nm": 60}, "permittivity_at_633_nm": {"ε1": -5.6, "ε2": 14}, "interband_ε2": {"0.5 eV": 67, "0.75 eV": 65, "1 eV": 42, "1.25 eV": 26, "1.5 eV": 19, "2 eV": 13, "3 eV": 12, "5 eV": 6.1}, "plasmonic_quality_−ε1/ε2_at_633_nm": 0.41, "colour_CIELAB": {"L*": 79, "a*": 0, "b*": 5, "C*": 5}, "sunlight_absorbed_by_an_opaque_piece_percent": 36, "daylight_through_a_10_nm_film_percent": 30, "width_of_hyperbolic_range_eV": 0.0, "absorption_of_a_small_sphere_in_water_um2_per_um3": {"400 to 700 nm": 18, "700 to 1350 nm": 5.1}, "mean_interband_ε2_from_800_to_2500_nm": 44}, "structure": {"cell": {"a": 4.363, "c": 13.732}, "sites": [["Y", "3a", 0, 0, 0], ["Pt", "6c", 0, 0, 0.2142], ["Zn", "3b", 0, 0, 0.5]], "relaxed_in": "r²SCAN", "starting_structure": "a calculated one from the Alexandria database"}, "ground_state": {"method": "r²SCAN", "program": "dft", "energy_above_hull_meV_per_atom": 79, "magnetic_order": "none"}, "notes_on_the_results": {"notes": ["The free electrons' plasma energy is 5.30 eV (5.9 across c and 3.9 along c). The plasmon is given for light polarised across c, where the crystal conducts best. That polarisation's ε₁ first rises through zero at 7.60 eV, but with an ε₂ of 2.9 that is too damped to count as a plasmon. With such a loss a zero counts only if its width is under a fifth of its energy, and this one's width is 2.71 eV. The lowest zero that is sharp, or has little loss, is the plasmon at 12.40 eV.", "Up to 8 eV, the mean ε₂ of the transitions between bands has a local peak of 75 at 0.6 eV. For light polarised across c, the ε₂ of the transitions between bands is already over 1 at 0.3 eV, the lowest energy that is looked at, so no onset is given. A clear window, in which it stays under 1 just above the plasmon, is looked for only where the plasmon lies under 5 eV.", "At 633 nm, by axis, ε is −10 + 14i across c and 4.1 + 13i along c. Depending on the polarisation, it reflects 66% across c and 43% along c, a contrast of 24 points by the unrounded values.", "The absorption of a small sphere of it in water has no strong, clear peak between 0.5 and 5 eV, but rises to 83 μm² per μm³ by 5 eV. The sphere's plasmon needs ε₁ near −3.5 and a small ε₂.", "From 1.56 eV to 3.41 eV, ε₁ is negative for one polarisation and positive for another, and that is the widest of several such stretches. But to count as hyperbolic it has to be larger in size than ε₂ in both, and no such range is 0.05 eV wide. Within that stretch it comes nearest at 2.12 eV, where ε is −7.5 + 14i across c and 4.6 + 14i along c."]}, "run_times": {"this_property": ["r²SCAN single point with independent-particle optics (4 atoms, 800 k-points, 69 bands, k·p interpolation between the k-points): 62 s on 4 vCPUs (Intel Xeon)."]}}